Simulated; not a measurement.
{"formula": "TmFeO3", "space_group": "Pnma", "property": "relaxed structure and formation energy", "method": {"name": "r²SCAN+U (U = 2.5 eV on Fe)", "program": "our DFT code", "known_error": "On oxides and halides with a U in our tests, it missed measured formation enthalpies by 0.03 eV per atom and volumes by 1% on average. Its competing phases and elements may have used one too. Put on one zero, their energies agreed within 0.13 meV per atom in nine of ten, but about one magnetic run in fifty ended in another state."}, "notes": ["A learned potential took the relaxation's first steps, and DFT finished it. No distortion of lower symmetry was looked for, except any that an order of spins or orbitals brings, so the crystal may be unstable against one.", "The hull is built from a list of measured and predicted phases of these elements, in the same method. Most of those were relaxed by a learned potential and then loosely by DFT, which in a few left the potential's cell as it was.", "The energies of the metals with a U, and of O₂, F₂ and Cl₂, each have a shift that is fitted to measured formation enthalpies.", "A label such as O1 counts that element's sites, in the structure's order.", "The formation energy is relative to hcp Tm (taken without spin, though weak 5d moments would lower that metal by about 25 meV per atom in r²SCAN with 4f frozen), Fe's fitted energy and O₂'s fitted energy.", "Tm is calculated as trivalent, with its 4f electrons held in the core, so their moment and levels are left out. Its PAW file is pslibrary's, regenerated with an added f projector that was set by agreement with VASP.", "Holding 4f in the core leaves false steps in formation energy from one lanthanide to the next. In our tests against measurement, and relative to La₂O₃, the sesquioxides in plain r²SCAN are bound too weakly by 0.4 eV for each Pr, 0.25 for Nd and 0.1 for Sm, and too strongly by up to 0.1 for Tb to Er and 0.2 for Tm. Gd's and Lu's, with 4f in the valence, are 0.15 and 0.2 too weak on that scale. The steps are smaller in alloys. The energy above the hull mostly cancels these steps. A frozen 4f shell overstates the lanthanides' contraction. In our r²SCAN tests against measured cells, insulators' volumes were typically 2% too large with Pr or Nd and 1 to 2% too small with Dy to Tm, against 0.5% too large with Y, La or Lu. Tm's empty 4f level may really lie below the conduction band, and narrow the gap.", "In our tests on oxides, the gap in r²SCAN with a U missed measured ones by 0.5 eV on average, and was about as often too wide as too narrow.", "r²SCAN+U can choose the wrong magnetic order, or give one to a crystal that really has none."], "structure": {"cell": {"a": 5.558, "b": 7.574, "c": 5.207}, "sites": [["Tm", "4c", 0.0724, 0.25, 0.4781], ["Fe", "4a", 0, 0, 0], ["O", "4c", 0.4532, 0.25, 0.6227], ["O", "8d", 0.1934, 0.5626, 0.6898]], "relaxed_in": "r²SCAN+U (U = 2.5 eV on Fe)", "before_relaxation": {"source": "a measured one from the Crystallography Open Database", "space_group": "Pnma", "cell": {"a": 5.576, "b": 7.584, "c": 5.251}, "sites": [["Tm", "4c", 0.0691, 0.25, 0.481], ["Fe", "4a", 0, 0, 0], ["O", "4c", 0.4559, 0.25, 0.6148], ["O", "8d", 0.1943, 0.5587, 0.6907]]}}, "values": {"formation_energy_eV_per_atom": -2.927, "energy_above_hull_meV_per_atom": 0, "band_gap_eV": 2.71, "gap_is_direct": true, "least_direct_gap_eV": 2.71, "density_g_per_cm3": 8.27, "volume_Å3_per_atom": 10.96, "magnetic_order_without_4f_moments": "antiferromagnetic", "kind_of_order_is_decided_in_this_method": true, "net_moment_without_4f_moments_μB_per_formula_unit": 0.0, "dimensions_of_bonding": 3, "is_polar": false, "nearest_neighbours_Å": {"Fe–O": 2.0, "Tm–O": 2.18}, "neighbours": {"Tm": "8 O at 2.18 to 2.70 Å [1 more O at 3.20 Å]", "Fe": "6 O (2 at 2.00, 2 at 2.02 and 2 at 2.03 Å) [FeO₆ octahedron]", "O1": "2 Fe at 2.02 Å and 2 Tm at 2.18 and 2.25 Å", "O2": "2 Fe at 2.00 and 2.03 Å and 3 Tm (1 at 2.23, 1 at 2.44 and 1 at 2.70 Å)"}, "shortest_distances_of_other_pairs_Å": {"Tm–Fe": 3.04, "Tm–Tm": 3.66, "Fe–Fe": 3.79}, "lowest_mixture_of_other_formulas": [{"formula": "Fe2O3", "space_group": "R-3c", "share_of_atoms": 0.5, "formation_energy_eV_per_atom": -1.703, "structure_is_from": "the Materials Project"}, {"formula": "Tm2O3", "space_group": "Ia-3", "share_of_atoms": 0.5, "formation_energy_eV_per_atom": -4.104, "structure_is_from": "the Materials Project"}], "energy_above_that_mixture_meV_per_atom": -24}, "measured": ["Measured at an unlisted temperature: a = 5.576 Å, b = 7.584 Å and c = 5.251 Å (Marezio et al., Acta Crystallographica B 26, 2008, 1970; COD 2107088). The relaxed volume is 1.3% smaller. In the measured cell, the relaxed fractional coordinates put every atom within 0.05 Å of its measured place.", "The measured magnetic order of its Fe atoms is antiferromagnetic, in a slightly canted G-type pattern, at 20 K, by neutron diffraction, on a single crystal (Tkachenko et al., arXiv:2502.17291, 2025).", "The measured Néel temperature of its Fe atoms is 635 K (quoted by Tkachenko et al., arXiv:2502.17291, 2025).", "The measured direction of the moments of its Fe atoms is along the 7.6 Å axis, at 20 K, by neutron diffraction, on a single crystal (Tkachenko et al., arXiv:2502.17291, 2025).", "The measured top of the magnon band is about 60 meV, at 7 K, by inelastic neutron scattering, on a single crystal (Skorobogatov et al., Physical Review B, 2020). The calculation holds the 4f electrons of Tm in the core, and so leaves out their moments.", "A real order can be non-collinear, or repeat over a longer distance than any of the few arrangements that are calculated.", "Measured: density 8.15 g/cm³ (orthorhombic perovskite).", "Measured: density 8.155 g/cm³ (single crystal, X-ray density, X-ray diffraction).", "Measured: volume 11.10 Å³/atom (diffraction)."], "notes_on_the_results": {"notes": ["Through its 8 O, Tm shares faces with 2 Fe, edges with 4 Tm and 4 Fe, and corners with 6 Tm and 2 Fe. Through its 6 O, Fe shares faces with 2 Tm, edges with 4 Tm, and corners with 2 Tm and 6 Fe (Fe–O–Fe 140 to 142°).", "Another structure of this formula, one from the Materials Project in space group P6_3cm, lies 2 meV per atom above the crystal, which counts as a tie, and its volume is about 10% larger.", "The relaxed crystal is itself among the listed phases, one from the Materials Project, and the Materials Project or the COD lists a sample in its space group.", "Occupations of the d shells' natural orbitals, out of 1 for each spin, with U = 2.5 eV on Fe: Fe, majority 1.00 × 3, 0.99 × 2 and minority 0.28, 0.27, 0.10, 0.09 × 2.", "The band gap is direct, at the zone-boundary point k = (0, 0.5, 0.5). Here k is in the reciprocal axes of the conventional cell."]}, "run_times": {"relaxation_and_ground_state": ["Our DFT code, r²SCAN+U single point, 15 runs (20 atoms): from 11 s (48 k-points, spin-polarised, light settings) to 47 s (54 k-points, spin-polarised) on 4 vCPUs, summing to 5.5 min.", "Our DFT code, r²SCAN+U single point, 15 runs (spin-polarised): from 8 s (40 atoms, 3×3×3 k-mesh, light settings) to 24 s (40 atoms, 24 k-points, light settings) on 16 vCPUs (AMD EPYC), summing to 4.2 min.", "Our DFT code, r²SCAN+U relaxation, 3 runs (20 atoms, spin-polarised): from 15 s to 39 s (both of those: 54 k-points, 7 steps) on 16 vCPUs, summing to 90 s.", "Our DFT code, r²SCAN+U search for the lowest filling of the orbitals (20 atoms, 18 k-points, spin-polarised, light settings): 38 s on 4 vCPUs (Intel Xeon).", "Our DFT code, r²SCAN+U single point with band energies, 2 runs (20 atoms, 200 k-points, spin-polarised): 12 s (bands at 5 k-points) and 25 s (bands at 101 k-points) on 16 vCPUs (AMD EPYC).", "Together these used 2.1 vCPU-hours."]}}